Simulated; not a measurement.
{"material": "Os(0001) on TiO₂(100) (rutile structure)", "family": "metal films on oxides and halides", "design": {"metal": "Os(0001)", "substrate": "TiO2(100)"}, "interface": "Os(0001) on TiO₂(100) (rutile structure)", "metal_structure": "hcp", "model": "A clean film on a clean face, at 0 K. It is strained to a common cell with at least six of its atoms to a layer, and never to a smaller one or a multiple of that, even where the two lattices match, so it usually meets the face at many different sites. The work of adhesion is the work to part them, or twice the metal's surface energy if that is less. The contact angle follows from it by the Young–Dupré equation.", "method": "r²SCAN+rVV10 with PAW, in the DFT code. The film was then moved to a slab of eight layers, relaxed beforehand in the face's smallest cell. The work to part, the DFT structure and the distances are on those eight layers, and the ceramic's surface energy is on four. Each material's crystal, the ceramic's surface energy, the metal's and an insulator's band edges were calculated once beforehand, and aren't among this design's timed runs. The crystals and edges are from the DFT code, and a surface energy whose method isn't given above is from the DFT code.", "check_against_measurements": {"summary": "The work of adhesion was compared with published wetting, mostly read at second hand (Harding 1970, Ogino 1973, Li 1992, Gladkikh 2015, and others). Nearly all is of liquid drops, whose works were divided by 0.78, the median ratio of the liquids' measured tensions to the calculated surface energies. On 46 pairs, changes were 0.73 J/m² off, against 0.84 for predicting none, but changes of substrate alone were no better than predicting none, and Fe, Co and Ni on silica came out about 1 J/m² too low. So the least change is supported only for a change of metal. A single contact angle, fitted to all pairs, does better, at 0.60. Pairs that reacted in the laboratory were left out, though some are allowed here, such as Ti on MgO. The angle was not scored, and the height and the barrier are unchecked. Three pairs that were found later, on Y₂O₃ and BaTiO₃, were missed by 0.4 to 0.6 J/m², and leave those figures nearly as they are. Only 16 of the listed crystals were compared, so the rest are unchecked, as are films of Sb, Bi and compounds.", "properties": {"work of adhesion": {"bar": "missed, with an error in a change of 0.73 J/m² where at most 0.45 was allowed, and 73% of signs right where 80% were needed", "least_change_taken_as_resolved": "0.8 J/m²"}}, "failed": {"a work of adhesion's change between two substrates": "an error in a change of 0.68 J/m², against a bar of 0.45 and 0.60 for predicting no change"}}, "warnings": ["There is no Hubbard U, and no spin unless the metal is a magnet, so electrons that pass to the oxide's cations are poorly described."], "caution": "Some of these results are doubtful; see the notes after them.", "work_of_adhesion_J_per_m2": 1.3, "work_to_part_J_per_m2": 1.3, "work_to_part_before_sides_relax_J_per_m2": null, "work_to_part_by_PET_MAD_J_per_m2": null, "given_back_as_sides_relax_J_per_m2": null, "contact_angle_degrees": 130, "metal_surface_energy_J_per_m2": 3.64, "ceramic_surface_energy_mean_of_both_faces_J_per_m2": 1.16, "first_layer_above_highest_ceramic_atom_angstrom": 1.79, "first_layer_to_nearest_ceramic_atom": {"Os–O": {"least_angstrom": 2.02, "mean_angstrom": 2.42, "film_atoms": 10, "film_atoms_near_the_least": 7, "near_means_within_angstrom": 0.35}, "Os–Ti": {"least_angstrom": 2.66, "mean_angstrom": 3.12, "film_atoms": 10, "film_atoms_near_the_least": 4, "near_means_within_angstrom": 0.35}}, "in_the_top_angstrom_of_a_cell_of_the_bare_face": "1 O and 1 Ti", "area_angstrom2": 67.6, "film_principal_strains": [0.0357, 0.0117], "angle_as_laid_between_film_shortest_in_plane_bond_and_face_shortest_repeat_degrees": 19.0, "k_mesh": [4, 3, 1], "electron_barrier_with_HSE06_edges_eV": null, "ceramic_HSE06_gap_on_its_mesh_eV": 3.39, "barrier_range_over_the_middle_atoms_eV": null, "barrier_definition": "The bulk's HSE06 conduction edge, lined up on the electrostatic potential at the slab's middle atoms, less the slab's r²SCAN+rVV10 Fermi level. The range is the span of those atoms' line-ups. That span is between single sites of a thin, relaxed slab, and isn't the mean's error. In 173 test designs the innermost atoms alone moved the mean by at most about 0.25 eV.", "bulk_HSE06_and_r2SCAN_edges_seconds_on_16_CPUs": 7, "structure_relaxed_by_PET_MAD": {"cell_angstrom": [[-4.583, -5.904, 0.0], [9.167, -2.952, 0.0], [0.0, 0.0, 28.132]], "elements": ["O", "O", "O", "O", "O", "Ti", "Ti", "Ti", "Ti", "Ti", "O", "O", "O", "O", "O", "O", "O", "O", "O", "O", "Ti", "Ti", "Ti", "Ti", "Ti", "O", "O", "O", "O", "O", "O", "O", "O", "O", "O", "Ti", "Ti", "Ti", "Ti", "Ti", "O", "O", "O", "O", "O", "O", "O", "O", "O", "O", "Ti", "Ti", "Ti", "Ti", "Ti", "O", "O", "O", "O", "O", "Os", "Os", "Os", "Os", "Os", "Os", "Os", "Os", "Os", "Os", "Os", "Os", "Os", "Os", "Os", "Os", "Os", "Os", "Os", "Os", "Os", "Os", "Os", "Os", "Os", "Os", "Os", "Os", "Os", "Os", "Os", "Os", "Os", "Os", "Os", "Os", "Os", "Os", "Os", "Os"], "positions_angstrom": [[1.616, -5.904, 5.5], [-2.968, -5.904, 5.5], [1.616, -2.952, 5.5], [6.199, -5.904, 5.5], [6.199, -2.952, 5.5], [2.113, -4.427, 6.474], [-2.47, -4.427, 6.474], [2.113, -1.476, 6.474], [6.697, -4.427, 6.474], [2.113, -7.379, 6.474], [3.302, -5.904, 7.274], [-1.281, -5.904, 7.274], [3.302, -2.952, 7.274], [-1.281, -2.952, 7.274], [7.886, -2.952, 7.274], [0.923, -4.428, 7.854], [5.506, -7.38, 7.854], [0.923, -1.476, 7.854], [5.506, -4.428, 7.854], [0.923, -7.38, 7.854], [4.449, -5.903, 8.718], [-0.134, -5.903, 8.718], [4.449, -2.951, 8.718], [-0.134, -2.951, 8.718], [9.032, -2.951, 8.718], [3.686, -4.428, 9.639], [-0.897, -4.428, 9.639], [3.686, -1.476, 9.639], [-0.897, -1.476, 9.639], [3.686, -7.38, 9.639], [1.385, -5.928, 10.243], [-3.213, -5.898, 10.217], [1.376, -2.944, 10.223], [5.954, -5.879, 10.241], [5.978, -2.969, 10.243], [2.337, -4.327, 11.105], [-2.431, -4.452, 11.005], [2.289, -1.548, 11.12], [6.817, -4.411, 11.113], [2.202, -7.347, 11.024], [3.317, -5.908, 11.936], [-1.292, -5.877, 11.888], [3.262, -2.918, 11.872], [-1.286, -2.991, 11.904], [7.882, -2.986, 11.968], [1.119, -4.42, 12.584], [5.621, -7.383, 12.618], [1.077, -1.47, 12.686], [5.69, -4.432, 12.705], [1.162, -7.397, 12.655], [4.535, -5.864, 13.258], [0.026, -5.919, 13.095], [4.914, -2.913, 13.9], [-0.075, -2.962, 13.244], [9.078, -2.99, 13.348], [3.676, -4.295, 14.224], [-0.598, -4.494, 14.336], [3.887, -1.308, 14.263], [-0.956, -1.631, 14.211], [3.821, -7.381, 14.34], [0.522, -4.243, 16.179], [1.52, -1.506, 16.256], [-2.132, -4.792, 16.232], [3.348, -3.747, 16.202], [4.235, -1.024, 16.248], [5.247, -5.678, 16.306], [6.09, -3.048, 16.227], [2.424, -6.316, 16.277], [7.97, -5.0, 16.226], [8.868, -2.349, 16.224], [0.912, -5.792, 18.294], [1.818, -3.159, 18.281], [2.746, -0.476, 18.316], [3.651, -5.207, 18.33], [4.567, -2.578, 18.299], [5.514, -7.292, 18.319], [6.435, -4.608, 18.339], [7.321, -1.965, 18.344], [-0.914, -3.719, 18.296], [9.171, -4.011, 18.302], [0.612, -4.222, 20.476], [1.528, -1.566, 20.476], [-2.138, -4.813, 20.476], [3.362, -3.632, 20.476], [4.278, -0.976, 20.476], [5.195, -5.698, 20.476], [6.112, -3.042, 20.476], [2.445, -6.289, 20.476], [7.945, -5.108, 20.476], [8.862, -2.451, 20.476], [0.917, -5.797, 22.632], [1.834, -3.14, 22.632], [2.75, -0.484, 22.632], [3.667, -5.206, 22.632], [4.584, -2.55, 22.632], [5.5, -7.273, 22.632], [6.417, -4.616, 22.632], [7.334, -1.96, 22.632], [-0.916, -3.731, 22.632], [9.167, -4.026, 22.632]]}, "structure_relaxed_by_DFT": {"cell_angstrom": [[-4.583, -5.904, 0.0], [9.167, -2.952, 0.0], [0.0, 0.0, 37.09]], "elements": ["O", "O", "O", "O", "O", "Ti", "Ti", "Ti", "Ti", "Ti", "O", "O", "O", "O", "O", "O", "O", "O", "O", "O", "Ti", "Ti", "Ti", "Ti", "Ti", "O", "O", "O", "O", "O", "O", "O", "O", "O", "O", "Ti", "Ti", "Ti", "Ti", "Ti", "O", "O", "O", "O", "O", "O", "O", "O", "O", "O", "Ti", "Ti", "Ti", "Ti", "Ti", "O", "O", "O", "O", "O", "O", "O", "O", "O", "O", "Ti", "Ti", "Ti", "Ti", "Ti", "O", "O", "O", "O", "O", "O", "O", "O", "O", "O", "Ti", "Ti", "Ti", "Ti", "Ti", "O", "O", "O", "O", "O", "O", "O", "O", "O", "O", "Ti", "Ti", "Ti", "Ti", "Ti", "O", "O", "O", "O", "O", "O", "O", "O", "O", "O", "Ti", "Ti", "Ti", "Ti", "Ti", "O", "O", "O", "O", "O", "Os", "Os", "Os", "Os", "Os", "Os", "Os", "Os", "Os", "Os", "Os", "Os", "Os", "Os", "Os", "Os", "Os", "Os", "Os", "Os", "Os", "Os", "Os", "Os", "Os", "Os", "Os", "Os", "Os", "Os", "Os", "Os", "Os", "Os", "Os", "Os", "Os", "Os", "Os", "Os"], "positions_angstrom": [[1.629, -5.887, 5.524], [-2.951, -5.888, 5.525], [1.634, -2.935, 5.524], [-2.953, -2.936, 5.524], [-2.952, 0.017, 5.523], [2.136, -4.411, 6.495], [-2.448, -4.412, 6.495], [2.136, -1.46, 6.496], [-2.449, -1.46, 6.494], [-2.449, 1.493, 6.493], [3.332, -5.888, 7.277], [-1.251, -5.888, 7.28], [3.332, -2.935, 7.281], [-1.252, -2.936, 7.278], [-1.252, 0.016, 7.278], [0.876, -4.414, 17.078], [-3.698, -4.42, 17.069], [0.874, -1.463, 17.077], [-3.702, -1.457, 17.059], [-3.699, 1.491, 17.073], [4.5, -5.883, 17.852], [-0.037, -5.875, 17.977], [4.506, -2.934, 17.909], [-0.087, -2.944, 18.002], [-0.084, -0.013, 17.922], [3.636, -4.424, 18.804], [-0.992, -4.419, 18.805], [3.609, -1.453, 18.792], [-0.978, -1.469, 18.823], [-0.958, 1.498, 18.805], [1.316, -5.893, 19.42], [-3.311, -5.886, 19.411], [1.314, -2.946, 19.4], [-3.289, -2.927, 19.408], [-3.266, 0.006, 19.407], [2.415, -4.379, 20.347], [-2.479, -4.419, 20.215], [2.254, -1.55, 20.226], [-2.438, -1.434, 20.273], [-2.296, 1.55, 20.187], [3.233, -5.902, 21.138], [-1.363, -5.871, 21.024], [3.256, -2.879, 21.023], [-1.366, -2.993, 21.071], [-1.337, -0.01, 21.074], [1.041, -4.381, 21.732], [-3.606, -4.41, 21.817], [1.017, -1.483, 21.828], [-3.552, -1.486, 21.839], [-3.485, 1.459, 21.753], [4.553, -5.834, 22.719], [0.01, -5.922, 22.178], [4.842, -2.892, 22.9], [-0.149, -2.947, 22.432], [-0.095, -0.014, 22.429], [3.522, -4.176, 23.243], [-0.718, -4.543, 23.462], [3.812, -1.293, 23.336], [-1.061, -1.572, 23.268], [-0.996, 1.397, 23.438], [0.879, -4.413, 12.464], [-3.705, -4.412, 12.465], [0.88, -1.46, 12.463], [-3.707, -1.462, 12.466], [-3.707, 1.491, 12.466], [4.512, -5.885, 13.364], [-0.095, -5.893, 13.333], [4.492, -2.939, 13.343], [-0.077, -2.941, 13.326], [-0.058, 0.02, 13.347], [3.638, -4.413, 14.242], [-0.939, -4.411, 14.238], [3.639, -1.463, 14.24], [-0.938, -1.46, 14.238], [-0.941, 1.489, 14.24], [1.342, -5.889, 14.763], [-3.233, -5.89, 14.765], [1.346, -2.934, 14.765], [-3.232, -2.938, 14.763], [-3.235, 0.013, 14.759], [2.182, -4.401, 15.64], [-2.328, -4.419, 15.673], [2.222, -1.445, 15.669], [-2.334, -1.477, 15.632], [-2.381, 1.477, 15.63], [3.166, -5.89, 16.52], [-1.41, -5.892, 16.526], [3.165, -2.942, 16.532], [-1.415, -2.935, 16.531], [-1.421, 0.017, 16.53], [0.945, -4.411, 7.881], [-3.639, -4.412, 7.88], [0.944, -1.46, 7.88], [-3.638, -1.46, 7.88], [-3.638, 1.492, 7.881], [4.474, -5.889, 8.734], [-0.106, -5.887, 8.735], [4.477, -2.936, 8.735], [-0.111, -2.935, 8.736], [-0.113, 0.016, 8.733], [3.658, -4.412, 9.625], [-0.927, -4.412, 9.625], [3.658, -1.46, 9.626], [-0.927, -1.46, 9.625], [-0.927, 1.492, 9.625], [1.375, -5.889, 10.172], [-3.21, -5.888, 10.169], [1.374, -2.938, 10.169], [-3.21, -2.935, 10.17], [-3.209, 0.016, 10.173], [2.207, -4.422, 11.068], [-2.387, -4.409, 11.06], [2.201, -1.465, 11.057], [-2.384, -1.452, 11.073], [-2.374, 1.492, 11.081], [3.179, -5.888, 11.945], [-1.407, -5.888, 11.941], [3.178, -2.936, 11.941], [-1.405, -2.937, 11.942], [-1.404, 0.014, 11.945], [0.546, -4.265, 25.212], [1.566, -1.562, 25.261], [-2.062, -4.815, 25.238], [3.385, -3.78, 25.244], [4.271, -1.073, 25.29], [5.277, -5.722, 25.28], [6.081, -3.118, 25.264], [2.517, -6.413, 25.253], [7.985, -5.04, 25.267], [8.907, -2.418, 25.252], [0.96, -5.84, 27.291], [1.854, -3.199, 27.293], [2.778, -0.53, 27.322], [3.701, -5.269, 27.334], [4.619, -2.618, 27.329], [5.554, -7.324, 27.323], [6.46, -4.658, 27.365], [7.357, -2.012, 27.349], [-0.878, -3.775, 27.325], [9.218, -4.065, 27.311], [0.653, -4.268, 29.433], [1.57, -1.612, 29.433], [-2.097, -4.859, 29.433], [3.403, -3.678, 29.433], [4.32, -1.022, 29.433], [5.237, -5.744, 29.433], [6.154, -3.088, 29.433], [2.487, -6.335, 29.433], [7.987, -5.154, 29.433], [8.904, -2.497, 29.433], [0.959, -5.843, 31.588], [1.876, -3.186, 31.588], [2.792, -0.53, 31.588], [3.709, -5.252, 31.588], [4.626, -2.596, 31.588], [5.542, -7.319, 31.588], [6.459, -4.662, 31.588], [7.376, -2.006, 31.588], [-0.874, -3.777, 31.588], [9.209, -4.072, 31.588]]}, "notes_on_the_results": {"warnings": ["The energies of rutile's (100) slabs converge slowly with their thickness, and no thicker one was tried under this film."], "why_null": "work_to_part_before_sides_relax_J_per_m2, work_to_part_by_PET_MAD_J_per_m2 and given_back_as_sides_relax_J_per_m2 weren't calculated for the slabs that give the work to part. Values of electron_barrier_with_HSE06_edges_eV and barrier_range_over_the_middle_atoms_eV that aren't known to be sound are left out."}, "run_times": ["search of a film's placings with PET-MAD (100 atoms): 64 s on 16 vCPUs (Intel Xeon).", "r²SCAN+rVV10 relaxation of a slab, 5 runs (40 to 100 atoms): 42 to 549 s each on 16 vCPUs (AMD EPYC).", "r²SCAN+rVV10 relaxation of a joined cell (160 atoms): 517 s on 16 vCPUs (Intel Xeon).", "r²SCAN+rVV10 relaxation of a bare slab, 2 runs (120 atoms): 132 to 180 s each on 16 vCPUs (AMD EPYC, Intel Xeon).", "r²SCAN+rVV10 relaxation of a bare film in the DFT code, 2 runs (40 atoms): 54 to 78 s each on 16 vCPUs (AMD EPYC)."]}